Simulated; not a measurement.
{"formula": "La2Y2Ag", "space_group": "I4/mmm", "property": "magnetic ground state among collinear orders", "method": {"name": "r²SCAN", "program": "dft", "known_error": "On metals with no moment on V to Ni or in an f shell in our tests, it told rightly whether a magnet has a net moment or is an antiferromagnet in 4 of 7, gave moments to 7 of 18 that have no magnetic order, and made weak magnets' moments several times too large. Its competing phases and elements may have used any of our builds. Put on one zero, their energies agreed within 0.13 meV per atom in nine of ten, but about one magnetic run in fifty ended in another state."}, "notes": ["The moments are spins alone, and a site's is that within a sphere whose radius is about 0.4 of its atom's shortest bond.", "The polarisation is averaged over about 0.1 eV.", "r²SCAN can give a metal moments that are too large, or that the real one lacks, and can choose the wrong order."], "caution": "Some of these results are doubtful; see the notes after them.", "values": {"magnetic_order": "ferromagnetic", "kind_of_order_is_decided_in_this_method": true, "net_moment_μB_per_formula_unit": 1.25, "magnetisation_T": 0.094, "site_moments_μB": {"Y": 0.3}, "spin_polarisation_at_fermi_level_percent": 28, "list_of_orders": [{"order": "parallel spins", "energy_meV_per_magnetic_atom": 0}, {"order": "spins opposed in all of the Y–Y pairs at 3.54 Å and none at 3.69 Å", "energy_meV_per_magnetic_atom": 12.6}, {"order": "spins opposed in all of the Y–Y pairs at 3.54 Å and half at 3.69 Å (0.2 μB on Y)", "energy_meV_per_magnetic_atom": 13.3}]}, "structure": {"cell": {"a": 3.692, "c": 22.902}, "sites": [["La", "4e", 0, 0, 0.1918], ["Y", "4e", 0, 0, 0.4227], ["Ag", "2a", 0, 0, 0]], "relaxed_in": "r²SCAN", "starting_structure": "a calculated one from the Alexandria database"}, "ground_state": {"method": "r²SCAN", "program": "dft", "energy_above_hull_meV_per_atom": 11}, "notes_on_the_results": {"notes": ["By their coarse meshes of k-points, the list's energies can be several meV off.", "This is the lowest state found from ten collinear starts. The list's distances and energies, per Y, are from rougher runs with fewer k-points, on the structure relaxed from parallel spins. With the two compared states relaxed and with the full k-points, the best other state lies 5.9 meV per Y higher. The list leaves out further states, from +24 up.", "The best other state, which lay at +12.6 meV per Y in the rougher runs, has relaxed into a structure that differs from the ground state's by a strain of up to 1.9%. A start with parallel spins that is relaxed from there reaches no clearly lower form."]}}